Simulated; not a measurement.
{"material": "amorphous Zn₅₈Ga₃₂Si₁₀ oxide", "nominal_atomic_percent": {"Ga": 14.16, "O": 55.75, "Si": 4.42, "Zn": 25.66}, "how_its_cells_were_made": "The learned potential PET-MAD-S 1.6 cooled 6 melts of about 99 atoms (starting temperature 2900 to 3200 K) at 65 to 70 K/ps, with its pressure corrected to DFT's, to 45% of their starting temperature, and then to 300 K in a few ps. VASP, in r²SCAN+rVV10 without spin, then relaxed each glass's atoms and volume at 0 K. Springs kept the hot anions from pairing. So fast a quench leaves more disorder than a real glass has, and the composition may really crystallise or unmix.", "cell": "Number 4 of 6. One cell's values scatter about the glass's.", "atoms_in_the_cell": {"Ga": 14, "O": 57, "Si": 5, "Zn": 26}, "structure": {"method": "A learned potential's quench, last relaxed in r²SCAN+rVV10 by our DFT code.", "cubic_cell_side_angstrom": 10.695, "positions_angstrom": {"Ga": [[5.01, 4.15, 6.79], [8.66, 10.59, 10.1], [9.6, 1.17, 4.26], [10.59, 6.49, 5.03], [4.89, 1.2, 7.4], [2.33, 5.08, 6.85], [3.7, 6.65, 0.85], [7.73, 10.24, 2.5], [7.99, 4.56, 6.68], [7.8, 7.5, 3.83], [0.96, 3.06, 2.95], [5.04, 0.96, 2.57], [4.17, 3.68, 1.91], [2.49, 9.41, 0.86]], "O": [[10.02, 3.09, 4.18], [7.29, 4.22, 5.03], [7.52, 9.76, 0.71], [1.01, 6.81, 3.25], [8.9, 2.99, 7.27], [3.28, 0.96, 2.84], [0.85, 1.26, 3.65], [5.97, 10.2, 3.18], [4.28, 6.31, 9.81], [3.78, 8.38, 7.2], [5.64, 10.26, 6.83], [10.43, 10.56, 0.05], [0.4, 2.23, 1.19], [1.63, 6.41, 7.9], [3.64, 7.42, 4.01], [1.66, 9.64, 2.49], [7.99, 0.02, 8.41], [0.33, 8.27, 5.31], [5.45, 2.7, 2.98], [5.19, 2.02, 9.0], [6.26, 7.92, 7.98], [1.93, 8.48, 10.12], [9.57, 5.59, 6.66], [2.41, 10.13, 4.91], [10.2, 0.26, 5.76], [6.32, 7.96, 4.9], [8.14, 4.19, 1.75], [1.92, 6.11, 0.85], [7.45, 6.18, 10.46], [1.28, 5.27, 5.25], [8.54, 9.18, 3.7], [0.69, 1.88, 9.33], [4.12, 8.49, 1.24], [0.53, 9.46, 7.57], [3.09, 0.81, 7.58], [8.4, 1.86, 10.35], [8.74, 8.86, 6.37], [7.75, 1.05, 5.12], [10.0, 6.86, 1.1], [3.54, 3.98, 7.96], [9.07, 6.24, 4.05], [3.99, 5.41, 5.86], [5.31, 0.85, 0.75], [4.72, 9.67, 9.3], [4.52, 5.55, 2.08], [5.6, 3.83, 0.41], [8.75, 1.05, 2.61], [9.07, 8.58, 9.67], [2.66, 3.78, 3.12], [6.88, 7.27, 2.22], [0.24, 4.59, 2.01], [5.25, 2.47, 6.14], [3.04, 3.28, 0.32], [6.46, 4.91, 7.67], [1.04, 3.73, 7.34], [10.34, 4.48, 9.84], [2.29, 0.47, 0.19]], "Si": [[0.78, 1.1, 0.05], [5.13, 9.08, 7.87], [2.07, 0.19, 3.52], [10.27, 9.38, 6.24], [0.59, 6.2, 1.83]], "Zn": [[5.59, 9.66, 0.27], [2.92, 7.43, 8.84], [4.29, 4.2, 9.72], [0.01, 5.47, 8.25], [9.01, 2.5, 1.39], [1.26, 4.05, 0.22], [6.18, 6.28, 9.06], [2.32, 9.92, 6.84], [9.06, 5.23, 0.36], [3.83, 1.45, 10.27], [8.39, 1.12, 6.96], [5.2, 8.18, 3.06], [6.49, 2.5, 4.62], [6.5, 2.25, 10.44], [6.49, 5.37, 1.37], [7.11, 9.79, 5.31], [8.02, 8.71, 8.1], [2.89, 5.56, 3.91], [1.95, 8.33, 4.06], [8.57, 4.43, 3.59], [4.67, 7.26, 5.68], [0.23, 8.86, 9.45], [10.53, 3.69, 5.92], [8.25, 7.78, 0.63], [9.65, 2.79, 9.04], [2.07, 2.3, 7.96]]}}, "density": {"method": "The volume that VASP's r²SCAN+rVV10 gave after the learned potential's quench.", "known_error": "It was 4% from the measured density (root mean square) in 45 oxide glasses and dense films.", "g_per_cm3": 5.06}, "thermal_conductivity": {"method": "Calculated by the harmonic theory of Allen and Feldman, in r²SCAN+rVV10 without spin, by our plane-wave PAW DFT code. That relaxed the cell's atoms again at its volume, to 0.003 eV/Å, and found its force constants by perturbation theory, at 500 eV and Γ. They were interpolated to 4×4×4 wavevectors, with the long-ranged forces of the Born charges. A mode's diffusivity sums its couplings to the others by the heat flux, and we gave that sum's delta function a Gaussian's standard deviation of 1 meV, which is four spacings of the lower half of the modes. The modes have Bose–Einstein statistics, and the structure is frozen at every temperature. Anharmonicity, the long free paths of sound waves, any electrons' heat and a film's interfaces are left out.", "known_error": "It usually reads low, and it failed its check on films. For about 55 bulk oxide glasses at room temperature, it gave a median 0.8 of the measured value, and 0.65 to 1.1 for eight in ten. About a quarter of those were measured as diffusivities, which we multiplied by our own heat capacities. For 19 oxide and nitride films the median was 0.8 too, but that range was 0.5 to 1.6, and it predicted the changes between one laboratory's films no better than assuming none. In–Zn and In–Ga–Zn oxides read 0.45 to 0.75, and no oxide of Hf or Zr could be checked. Other temperatures are nearly unchecked, and the cold values can be much lower still, as Si₃N₄'s was at 100 K.", "at_300_k_w_per_m_k": 0.735, "along_x_y_and_z_at_300_k_w_per_m_k": [0.763, 0.762, 0.68], "by_temperature_w_per_m_k": {"100 K": 0.442, "150 K": 0.567, "200 K": 0.646, "250 K": 0.699, "300 K": 0.735, "400 K": 0.78, "500 K": 0.804, "600 K": 0.819}}, "dielectric_response": {"method": "Perturbation theory in r²SCAN+rVV10 by our DFT code, on a shifted 2×2×2 mesh, with the ions' part from the harmonic modes at Γ. One soft mode can dominate that part in a cell.", "known_error": "These weren't themselves checked against measurements. In 356 oxide cells both constants were a median 2% above those of a method in VASP, whose static constant erred by about 25% against measured oxides. That one was 1.6 to 1.8 times too high for five of nine films with much La or Zr, and only 0.4 to 0.6 of the four highest measured constants, those of Nb₂O₅, SrTa₂O₆, LaLuO₃ and a bismuth borate.", "electronic_dielectric_constant": 3.6, "static_dielectric_constant": 10.8, "mean_born_charges_e": {"Ga": 2.86, "O": -1.95, "Si": 3.22, "Zn": 2.11}}, "run_times": ["r²SCAN+rVV10 relaxation, perturbation theory with a field and Allen–Feldman sums in our DFT code (102 atoms): 632 s on 16 vCPUs (AMD EPYC)."]}